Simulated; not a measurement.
{"material": "amorphous SiO₂/largely crystalline HfO₂ with an oxide layer of 50% Ta and 50% Zr, at 10.9×10¹⁴ cations/cm²", "family": "thinner and thicker dipole layers between amorphous silica and largely crystalline hafnia", "design": {"dopant": "Ta", "codopant": "Zr", "share": 50, "cations": 12}, "added_cations_1e14_per_cm2": {"Ta": 5.44, "Zr": 5.44}, "method": "Learned potentials made this structure. NEP89 quenched the two films, and PET-MAD relaxed them, and then, with every mass set to 25 u, melted the middle of the stack at 5000 K, held it at 3200 K for 4.5 ps, cooled it to 1400 K in 9 ps and then to 100 K, and relaxed it. r²SCAN at 500 eV (PAW, Γ point, dipole correction) then relaxed it for up to 12 steps, towards 0.12 eV/Å. Atoms tagged 0 stayed where the potentials put them, and those tagged 2 moved as one body. The undoped stacks' and crystalline oxides' values were calculated beforehand in the DFT code, with the same PAW files. A threshold shift is the vacuum step of a blank, which is the same stack with a layer of HfO₂, less this stack's. The blank's layer has as many cations as this one. What HSE06 adds to the blank is taken from a blank with eight. No cell was tested for whether bonds still join the silica to the hafnia.", "check_against_measurements": "At this dose the method failed its check. With La, Al and Y, mean shifts from the blank were 0.37 V off, where predicting no shift gives 0.29, though the three came out in the measured order. From the stack with no layer, which wasn't the check's zero, they were 0.20 V off. The measured values were interpolated or scaled from other doses, and the other elements and quantities are unchecked at this one. Measured with Ta alone, in other stacks: about +0.1 V from a cap of unknown dose (Sato et al., VLSI Symposium 2008). No measured shift was compared for Zr.", "limits": "There is no silicon channel, gate metal or fixed charge, and the layer was put at the interface by hand. The potentials have no explicit long-range electrostatics. PET-MAD's energies favour large dipoles more than r²SCAN's do, so it probably exaggerates differences between layers. The slab's free faces can set its gap. The melt's height is fixed by an assumed volume for each oxide, which the added thickness mostly repeats.", "note": "This is one small glass. Its step scatters from glass to glass by 0.6 to 1.2 V, depending on the layer, so only the mean of many is a prediction. A state's shares are as the DFT code divides it among the atoms, and another division would give other shares.", "zero_of_the_shifts": "The blank only adds HfO₂ to HfO₂, which should shift nothing, yet its vacuum step lies 0.41 ± 0.05 V from that of the stack with no layer, for an unknown cause. So the zero of these shifts is unsure by about that much, and those from the blank were mostly more negative than the measured ones. This layer's mean shift is negative from the blank and positive from the stack with no layer, so the calculation doesn't show which way it moves a threshold.", "threshold_shift_of_all_cells_V": {"mean": -0.177, "standard_error": 0.065, "cells": 128, "mean_from_the_stack_with_no_layer": 0.232}, "r2SCAN": {"vacuum_step_hafnia_less_silica_eV": -1.176, "slab_gap_eV": 4.115, "highest_filled_state_shares": {"O": 0.94, "Si": 0.0, "Hf": 0.03, "Ta": 0.01, "Zr": 0.02}, "lowest_empty_state_shares": {"O": 0.32, "Si": 0.01, "Hf": 0.02, "Ta": 0.52, "Zr": 0.13}, "threshold_shift_V": -0.293, "largest_force_left_eV_per_angstrom": 1.081, "dopants": {"Ta": {"effective_coordination_number": 5.28, "oxygen_bond_angstrom": 1.958, "share_of_its_oxygens_on_Si": 0.15, "share_of_its_oxygens_on_Hf": 0.38}, "Zr": {"effective_coordination_number": 5.08, "oxygen_bond_angstrom": 2.084, "share_of_its_oxygens_on_Si": 0.26, "share_of_its_oxygens_on_Hf": 0.33}}, "Si_O_Si_bridges": 43, "oxygens_on_one_Si": 10, "O_O_bonds": 0}, "structure_from_the_learned_potentials": {"cell_angstrom": [10.5, 10.5, 31.0], "elements": "O O Si O O O O O O O Si O O O Si Si O O Si Si O O Si Si O O Si O Si Si O Si Si Si Si Si O Si Si O Si O Si O O O O O Si O O O O O O Si O O O O O O O Si O O Si O O O O O O Hf Hf Hf O O O Hf O O O O O Hf O O O Hf Hf Hf O O O Hf O O O O O Hf O O O O O O O Hf O O O O Hf O Hf O O Hf Hf O O O Hf O O O O O Hf O Hf Hf Hf Hf O Hf O O O Hf O Hf O O O O O O O O O Ta Zr O O Zr Ta Ta Zr O O O O O Zr O O O O Ta O Ta O O Ta O O O Zr O Zr", "tags": "101000101101001011110110100000111000111111111010111100001000001000010111221122212111221111121222212112122121221211111212211122222221111211122221111111111111111111111111111111111111111", "positions_angstrom": [[8.573, 8.566, 10.194], [10.096, 2.97, 6.149], [1.264, 9.884, 11.426], [10.276, 7.886, 8.272], [8.275, 9.634, 7.629], [0.673, 5.413, 7.391], [8.183, 4.623, 10.527], [6.567, 9.819, 5.484], [1.06, 6.112, 9.818], [1.056, 0.6, 12.495], [7.968, 6.648, 6.498], [4.372, 5.933, 13.488], [10.433, 0.871, 7.694], [6.603, 4.826, 8.49], [4.79, 6.498, 12.049], [10.237, 1.318, 6.139], [5.034, 3.102, 13.03], [9.533, 8.5, 15.832], [8.2, 1.395, 11.792], [1.441, 4.914, 10.874], [8.426, 7.992, 5.642], [3.92, 1.795, 11.107], [5.363, 2.335, 11.661], [3.906, 7.888, 8.048], [3.387, 6.731, 11.159], [9.047, 0.356, 5.515], [1.273, 0.52, 8.525], [5.052, 3.951, 6.669], [8.095, 9.594, 6.016], [8.754, 8.41, 8.581], [5.904, 3.354, 10.546], [3.804, 8.33, 11.019], [3.194, 2.555, 9.847], [2.573, 0.771, 5.985], [4.541, 2.48, 7.12], [5.128, 10.182, 6.149], [2.78, 9.399, 11.617], [1.17, 1.118, 14.041], [9.099, 8.857, 11.734], [8.712, 7.963, 13.035], [6.614, 4.726, 10.135], [5.115, 8.139, 11.986], [5.174, 3.235, 14.608], [2.696, 4.044, 10.278], [1.404, 5.089, 12.476], [2.347, 10.496, 7.42], [8.904, 2.441, 12.803], [4.578, 6.407, 7.899], [9.238, 3.481, 10.082], [0.088, 3.81, 10.959], [5.922, 5.821, 11.106], [8.67, 1.983, 10.325], [7.896, 7.128, 8.067], [5.435, 1.147, 6.831], [3.135, 2.264, 6.323], [9.962, 4.317, 7.112], [6.571, 1.286, 11.897], [4.354, 2.448, 8.726], [2.32, 7.533, 7.81], [6.473, 6.124, 6.141], [8.878, 5.3, 6.388], [1.109, 0.936, 5.304], [4.096, 8.634, 9.467], [0.96, 6.769, 8.285], [9.624, 3.639, 8.558], [4.681, 8.892, 7.035], [5.628, 5.337, 7.292], [1.874, 1.857, 9.236], [3.78, 10.468, 5.225], [0.224, 8.711, 11.763], [1.535, 5.033, 16.552], [0.98, 10.119, 9.828], [5.843, 5.747, 23.764], [7.098, 2.245, 25.345], [8.824, 3.934, 20.329], [6.174, 2.321, 21.655], [8.566, 5.749, 23.951], [5.843, 2.246, 23.763], [5.806, 0.496, 25.72], [3.488, 7.676, 20.428], [5.804, 7.502, 25.72], [10.295, 0.76, 14.948], [2.042, 3.998, 21.9], [8.892, 4.082, 18.11], [0.551, 3.998, 25.712], [9.682, 7.497, 24.238], [4.797, 2.187, 20.194], [4.722, 7.503, 21.995], [4.757, 4.001, 22.136], [3.45, 0.586, 20.538], [8.698, 0.615, 20.41], [7.1, 9.244, 25.345], [7.468, 9.372, 20.166], [3.318, 2.248, 23.96], [5.846, 9.242, 23.762], [9.68, 3.997, 24.237], [0.552, 0.497, 25.713], [7.233, 7.556, 21.789], [8.568, 9.246, 23.952], [7.571, 2.311, 20.105], [3.77, 1.571, 17.427], [4.43, 7.5, 24.25], [10.286, 7.267, 18.496], [8.247, 7.495, 25.768], [2.992, 3.997, 25.772], [1.96, 0.503, 21.931], [5.804, 4.0, 25.72], [2.304, 2.236, 20.113], [8.245, 3.997, 25.764], [1.842, 9.246, 25.345], [9.991, 4.021, 22.079], [0.55, 7.497, 25.713], [9.971, 7.447, 21.818], [6.758, 5.79, 17.245], [6.305, 5.71, 21.636], [4.677, 0.472, 22.153], [0.876, 2.282, 21.643], [0.594, 5.741, 23.756], [7.25, 0.57, 21.928], [1.844, 5.745, 25.344], [7.099, 5.747, 25.345], [10.015, 9.421, 19.938], [3.514, 4.159, 18.322], [10.051, 2.18, 20.149], [9.681, 0.498, 24.239], [3.315, 9.25, 23.96], [2.991, 0.498, 25.775], [3.316, 5.749, 23.958], [0.59, 2.245, 23.758], [8.247, 0.496, 25.767], [4.432, 0.498, 24.251], [9.914, 0.449, 22.072], [8.668, 7.677, 20.214], [0.832, 9.271, 21.567], [6.138, 9.332, 21.725], [4.432, 4.0, 24.248], [3.06, 8.068, 15.087], [3.534, 3.914, 20.44], [4.886, 9.48, 20.076], [0.592, 9.242, 23.758], [8.564, 2.246, 23.951], [1.844, 2.247, 25.344], [2.99, 7.497, 25.773], [0.992, 5.723, 21.582], [0.112, 5.058, 19.819], [6.472, 4.155, 15.002], [4.062, 6.067, 16.523], [7.341, 4.021, 21.896], [7.919, 5.802, 20.145], [1.223, 2.728, 14.097], [8.028, 8.307, 18.116], [6.534, 0.514, 18.343], [9.361, 0.34, 17.718], [5.669, 1.698, 17.2], [10.261, 3.858, 13.226], [3.746, 3.776, 15.231], [0.84, 6.756, 14.508], [2.89, 6.127, 14.882], [9.553, 6.97, 14.51], [9.67, 1.784, 16.395], [2.573, 3.216, 16.823], [5.474, 1.769, 15.293], [2.656, 5.848, 20.232], [8.712, 10.395, 12.016], [2.423, 0.519, 14.861], [0.736, 2.426, 17.201], [3.007, 9.647, 16.175], [9.095, 5.398, 13.585], [7.741, 2.18, 16.627], [1.961, 7.578, 21.868], [4.912, 9.644, 16.854], [9.96, 8.99, 17.559], [5.259, 5.151, 19.969], [7.746, 4.247, 16.435], [9.072, 5.867, 16.168], [5.93, 3.539, 17.584], [5.065, 5.507, 17.974], [1.321, 9.337, 17.267], [9.381, 3.47, 15.418], [4.853, 7.332, 18.752], [6.135, 9.026, 18.332], [2.356, 9.336, 20.074], [10.444, 5.403, 17.754]]}, "structure_after_r2SCAN": {"cell_angstrom": [10.5, 10.5, 31.0], "elements": "O O Si O O O O O O O Si O O O Si Si O O Si Si O O Si Si O O Si O Si Si O Si Si Si Si Si O Si Si O Si O Si O O O O O Si O O O O O O Si O O O O O O O Si O O Si O O O O O O Hf Hf Hf O O O Hf O O O O O Hf O O O Hf Hf Hf O O O Hf O O O O O Hf O O O O O O O Hf O O O O Hf O Hf O O Hf Hf O O O Hf O O O O O Hf O Hf Hf Hf Hf O Hf O O O Hf O Hf O O O O O O O O O Ta Zr O O Zr Ta Ta Zr O O O O O Zr O O O O Ta O Ta O O Ta O O O Zr O Zr", "tags": "101000101101001011110110100000111000111111111010111100001000001000010111221122212111221111121222212112122121221211111212211122222221111211122221111111111111111111111111111111111111111", "positions_angstrom": [[8.508, 8.655, 10.148], [10.096, 2.97, 6.149], [1.196, 9.836, 11.399], [10.276, 7.886, 8.272], [8.275, 9.634, 7.629], [0.673, 5.413, 7.391], [8.202, 4.585, 10.52], [6.567, 9.819, 5.484], [1.101, 6.117, 9.822], [1.023, 0.568, 12.454], [7.968, 6.648, 6.498], [4.536, 5.861, 13.325], [10.433, 0.871, 7.694], [6.603, 4.826, 8.49], [4.926, 6.56, 11.961], [10.237, 1.318, 6.139], [4.858, 2.884, 12.95], [9.392, 8.664, 15.386], [8.235, 1.436, 11.746], [1.502, 4.929, 10.878], [8.426, 7.992, 5.642], [3.939, 1.673, 10.998], [5.342, 2.285, 11.567], [3.906, 7.888, 8.048], [3.496, 6.712, 11.075], [9.047, 0.356, 5.515], [1.273, 0.52, 8.525], [5.052, 3.951, 6.669], [8.095, 9.594, 6.016], [8.754, 8.41, 8.581], [5.829, 3.474, 10.6], [3.788, 8.343, 10.986], [3.183, 2.524, 9.828], [2.573, 0.771, 5.985], [4.541, 2.48, 7.12], [5.128, 10.182, 6.149], [2.704, 9.349, 11.57], [1.145, 1.1, 13.982], [9.019, 8.911, 11.67], [8.451, 7.978, 12.833], [6.65, 4.765, 10.125], [5.113, 8.227, 11.937], [5.135, 3.351, 14.431], [2.729, 4.01, 10.312], [1.532, 5.136, 12.498], [2.347, 10.496, 7.42], [8.911, 2.492, 12.759], [4.578, 6.407, 7.899], [9.298, 3.492, 10.09], [0.144, 3.852, 10.976], [6.105, 6.006, 10.995], [8.765, 1.977, 10.294], [7.896, 7.128, 8.067], [5.435, 1.147, 6.831], [3.135, 2.264, 6.323], [9.962, 4.317, 7.112], [6.607, 1.314, 11.776], [4.354, 2.448, 8.726], [2.32, 7.533, 7.81], [6.473, 6.124, 6.141], [8.878, 5.3, 6.388], [1.109, 0.936, 5.304], [4.086, 8.679, 9.442], [0.96, 6.769, 8.285], [9.624, 3.639, 8.558], [4.681, 8.892, 7.035], [5.628, 5.337, 7.292], [1.845, 1.868, 9.228], [3.78, 10.468, 5.225], [0.142, 8.667, 11.754], [1.538, 4.795, 15.964], [0.927, 10.106, 9.81], [5.86, 5.803, 23.109], [7.115, 2.301, 24.691], [8.825, 3.957, 19.758], [6.186, 2.329, 21.02], [8.584, 5.805, 23.296], [5.861, 2.302, 23.109], [5.823, 0.552, 25.066], [3.49, 7.753, 19.82], [5.822, 7.558, 25.065], [10.206, 0.859, 14.801], [2.058, 4.11, 21.304], [8.893, 4.104, 17.635], [0.568, 4.054, 25.057], [9.7, 7.553, 23.584], [4.949, 2.283, 19.368], [4.723, 7.565, 21.378], [4.76, 3.991, 21.468], [3.438, 0.644, 19.713], [8.745, 0.622, 19.758], [7.117, 9.3, 24.691], [7.495, 9.423, 19.567], [3.336, 2.304, 23.305], [5.864, 9.298, 23.107], [9.698, 4.053, 23.583], [0.569, 0.553, 25.058], [7.207, 7.599, 21.159], [8.585, 9.302, 23.297], [7.569, 2.314, 19.413], [3.681, 1.304, 17.451], [4.448, 7.556, 23.595], [10.341, 7.216, 17.882], [8.265, 7.552, 25.114], [3.01, 4.053, 25.117], [1.986, 0.564, 21.209], [5.822, 4.056, 25.066], [2.362, 2.372, 19.543], [8.263, 4.053, 25.109], [1.86, 9.302, 24.691], [10.009, 4.084, 21.468], [0.568, 7.553, 25.058], [9.978, 7.458, 21.239], [6.42, 5.999, 16.42], [6.296, 5.751, 20.98], [4.7, 0.632, 21.418], [0.926, 2.356, 21.022], [0.611, 5.797, 23.101], [7.29, 0.628, 21.303], [1.862, 5.801, 24.689], [7.117, 5.803, 24.69], [10.051, 9.362, 19.354], [3.534, 4.073, 17.652], [10.063, 2.229, 19.574], [9.698, 0.554, 23.585], [3.333, 9.306, 23.305], [3.009, 0.554, 25.12], [3.334, 5.805, 23.303], [0.608, 2.301, 23.103], [8.264, 0.552, 25.112], [4.449, 0.554, 23.596], [9.946, 0.466, 21.431], [8.642, 7.685, 19.645], [0.872, 9.334, 20.951], [6.13, 9.414, 21.068], [4.45, 4.056, 23.594], [2.897, 8.049, 14.109], [3.51, 4.053, 19.814], [4.886, 9.518, 19.434], [0.61, 9.299, 23.103], [8.581, 2.302, 23.297], [1.862, 2.303, 24.689], [3.008, 7.554, 25.118], [0.985, 5.8, 20.96], [0.125, 5.059, 19.227], [6.581, 4.045, 14.537], [3.555, 6.612, 16.274], [7.329, 4.03, 21.27], [7.893, 5.812, 19.556], [1.372, 2.707, 14.058], [8.056, 8.218, 17.614], [6.432, 0.466, 17.738], [9.325, 0.371, 17.472], [5.546, 1.981, 17.356], [10.243, 3.894, 13.247], [3.848, 4.147, 15.02], [0.687, 6.779, 14.425], [2.743, 6.059, 14.404], [9.416, 7.037, 14.25], [9.534, 1.896, 16.231], [2.545, 2.925, 16.219], [5.046, 2.058, 15.468], [2.629, 5.922, 19.535], [8.759, 10.456, 12.02], [2.378, 0.561, 14.876], [0.7, 2.488, 16.926], [3.05, 9.24, 15.598], [9.117, 5.465, 13.209], [7.646, 2.305, 16.362], [1.983, 7.631, 21.251], [4.943, 9.187, 16.145], [9.997, 8.979, 17.113], [5.19, 5.242, 19.34], [7.614, 4.412, 16.091], [8.892, 5.971, 15.839], [6.061, 3.884, 17.31], [4.816, 5.648, 17.335], [1.315, 9.138, 16.701], [9.409, 3.605, 15.18], [4.928, 7.364, 18.301], [6.145, 8.941, 17.681], [2.352, 9.38, 19.418], [10.516, 5.329, 17.17]]}, "run_times": ["melt and quench of 2 cells with the learned potential PET-MAD, 64 runs (183 atoms): 2,191 to 5,471 s each on 4 vCPUs (AMD EPYC, Intel Xeon).", "r²SCAN relaxation, 128 runs (183 atoms): 156 to 1,100 s each on 16 vCPUs (AMD EPYC, Intel Xeon).", "HSE06 single point, 4 runs (183 atoms): 549 to 808 s each on 16 vCPUs (AMD EPYC)."]}